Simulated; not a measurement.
{"formula": "Ni5Pt6Sn", "space_group": "Immm", "property": "Mössbauer parameters", "of": {"nucleus": "119Sn"}, "method": {"name": "r²SCAN", "program": "dft", "known_error": "In our tests its isomer shifts missed 27 measured ones by 0.12 mm/s on average, and its splittings were typically a quarter off, and too large for tin(II)."}, "notes": ["The parameters are for atoms at rest. Velocities are for the γ ray of 23.87 keV. The splitting has the sign of eQVzz, for the excited level's tabulated quadrupole moment Q of −132 mb (Stone, IAEA, INDC(NDS)-0833, 2021).", "The hyperfine field rests on the calculated magnetic order, leaves out its orbital and dipolar parts, and isn't given as a value. At Sb in Pd₂MnSb it was 15% too large (Phys. Rev. C 13, OSTI 7362589).", "The isomer shift is against CaSnO₃ or SnO₂, from the density at the nucleus by a straight line that is fitted to the measured shifts of 27 sites. How well it ranks similar crystals hasn't been tested.", "Spin–orbit coupling is left out, which can move the gradients at and beside Pt and Sn. In our tests it moved some heavy elements' by next to nothing, and Bi's in Bi₂Se₃ by over half.", "The gradients are those of the magnetic state, whose order, uneven filling of the orbitals or slight distortion can give a site a gradient or an asymmetry that the structure's symmetry forbids.", "The remaining notes are on the crystal's structure and ground state.", "r²SCAN can give a metal moments that are too large, or that the real one lacks, and can choose the wrong order."], "structure": {"cell": {"a": 3.921, "b": 7.227, "c": 11.705}, "sites": [["Ni", "2a", 0, 0, 0], ["Ni", "4i", 0, 0, 0.3322], ["Ni", "4j", 0.5, 0, 0.1709], ["Pt", "4h", 0, 0.2683, 0.5], ["Pt", "8l", 0, 0.242, 0.1696], ["Sn", "2d", 0.5, 0, 0.5]], "relaxed_in": "r²SCAN", "starting_structure": "a calculated one from the Alexandria database"}, "values": {"sites": {"Sn": {"isomer_shift_mm_per_s": 1.23, "quadrupole_splitting_mm_per_s": -0.32, "Vzz_1e21_V_per_m2": 3.52, "asymmetry": 0.8, "Vzz_axis": "along a", "contact_hyperfine_field_T": null}}}, "ground_state": {"method": "r²SCAN", "program": "dft", "energy_above_hull_meV_per_atom": 27, "magnetic_order": "ferromagnetic"}, "notes_on_the_results": {"notes": ["At Sn the calculation gives a contact hyperfine field of +3.2 T, counted as positive along the crystal's net spin moment.", "By Löwdin's projections, Sn's valence shell holds 1.39 s and 2.91 p electrons, of which the p orbital along the axis of Vzz holds 0.95 electrons, and the two across it 0.98 each on average. These counts move charge from anions to cations, so they compare only between sites with like neighbours, and to about 0.03 electron. In our tests an imbalance of under 0.2 electron followed the gradient poorly. In a few test crystals an s electron was worth about +3.6 mm/s of shift, and a p electron −0.4."]}, "run_times": {"this_property": ["r²SCAN single point with electric field gradients, 2 runs (12 atoms, spin-polarised): 66 s (540 k-points) and 2.0 min (1,152 k-points) on 16 vCPUs (AMD EPYC).", "r²SCAN single point (12 atoms, 640 k-points, spin-polarised): 82 s on 16 vCPUs (AMD EPYC).", "Together these used 71 vCPU-minutes."]}}